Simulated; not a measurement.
{"formula": "SrIrAl2", "space_group": "Cmcm", "property": "orbital make-up of the electronic states", "method": {"name": "r²SCAN, with Löwdin's projections of the states", "program": "our DFT code", "known_error": "In our tests on 61 crystals, our DFT code and VASP agreed within 0.05 eV on a centre and 1 point on a share nine times in ten, but another choice of orbitals often changes a share by 10 to 60% of itself, and typically moves a centre by 0.1 eV, or by 0.3 for an early metal's d and 0.7 for a metal's p."}, "notes": ["Our DFT code projects the states on free atoms' orbitals, made orthogonal by Löwdin's method, and our own script averages over energy, so counts and shares are approximate.", "A shell's centre is the mean energy of the middle 80% of its filled states, over all its element's atoms, and its marks are the means around their 10% and 90% points. Its count includes its share of the bonds, so a formally empty shell has one too.", "Energies are from the Fermi level, and states are counted down to −12 eV, or −17 for Al 3p. A shell may have gaps between its marks, so its centre is a mean and needn't be a level. Weight in a distant band can pull a mark far out, and the centre too.", "Densities of states are of both spins, and are converged to about 5%, except beside narrow peaks and in dips. Those at the Fermi level are averaged over about 0.1 eV, so beside a steep edge they take in its tail.", "The rest of the states lies in shells that aren't named, such as most elements' outer s, or in no orbital, as between the atoms. Most metals' empty p shells aren't projected on, so their neighbours' counts and shares take in part of that weight.", "The empty d shell of Sr is projected on for the shares, and not for the counts.", "The d shell of Sr is wide enough to take in part of the neighbours' states, so its weight at the Fermi level can be too high.", "These states are calculated without spin–orbit coupling, which would split Ir 5d."], "values": {"filled_shells": {"Ir 5d": {"electrons_per_atom": 8.4, "centre_eV": -2.78, "lower_mark_eV": -4.6, "upper_mark_eV": -1.4}, "Al 3p": {"electrons_per_atom": 2.3, "centre_eV": -2.93, "lower_mark_eV": -6.5, "upper_mark_eV": -0.4}}, "states_at_the_fermi_level_per_eV_per_atom": 0.41, "mean_states_per_eV_per_atom_in_ranges_from_the_fermi_level": {"−1.5 to 0 eV": 0.52, "−0.3 to 0 eV": 0.39, "0 to 0.3 eV": 0.47, "0 to 1.5 eV": 0.41}, "shares_at_the_fermi_level_percent": {"Al 3p": 47, "Sr 4d": 21, "Ir 5d": 20, "the rest": 12}, "states_at_the_fermi_level_per_eV_per_atom_of_its_element": {"Sr 4d": 0.34, "Ir 5d": 0.33, "Al 3p": 0.38}}, "structure": {"cell": {"a": 4.23, "b": 11.535, "c": 7.287}, "sites": [["Sr", "4c", 0, 0.0491, 0.25], ["Ir", "4c", 0, 0.7816, 0.25], ["Al", "8f", 0, 0.3134, 0.0631]], "relaxed_in": "r²SCAN", "starting_structure": "a calculated one from the Alexandria database"}, "ground_state": {"method": "r²SCAN", "program": "our DFT code", "energy_above_hull_meV_per_atom": 0, "magnetic_order": "none"}, "notes_on_the_results": {"notes": ["Within 1.5 eV of the Fermi level the density of states, per eV and atom and averaged over about 0.1 eV, is highest (0.71) at −0.50 eV. It stays above half of that from −1.38 to +1.08 eV. Within 1.5 eV of the Fermi level it is lowest (0.25) at the upper end of that range."]}, "run_times": {"this_property": ["Our DFT code, r²SCAN single point with density of states, 2 runs (8 atoms, 405 k-points, 2,601-point k-mesh for the density of states): 18 to 20 s each on 16 vCPUs (AMD EPYC).", "Of these, the runs added for the analysis of the shells (methods run: r²SCAN) used 4.8 vCPU-minutes.", "Of these, the runs added for the analysis of the Fermi level (methods run: r²SCAN) used 5.3 vCPU-minutes.", "A calculation may also rest on runs that weren't added for it."]}}